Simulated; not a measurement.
{"formula": "NdTm3S6", "space_group": "P2_1/m", "property": "orbital make-up of the electronic states", "method": {"name": "r²SCAN, with Löwdin's projections of the states", "program": "our DFT code", "known_error": "In our tests on 61 crystals, our DFT code and VASP agreed within 0.05 eV on a centre and 1 point on a share nine times in ten, but another choice of orbitals often changes a share by 10 to 60% of itself, and typically moves a centre by 0.1 eV, or by 0.3 for an early metal's d and 0.7 for a metal's p."}, "notes": ["Our DFT code projects the states on free atoms' orbitals, made orthogonal by Löwdin's method, and our own script averages over energy, so counts and shares are approximate.", "A shell's centre is the mean energy of the middle 80% of its filled states, over all its element's atoms, and its marks are the means around their 10% and 90% points. Its count includes its share of the bonds, so a formally empty shell has one too.", "Energies are from the valence-band top, and states are counted down to −17 eV. A shell may have gaps between its marks, so its centre is a mean and needn't be a level. Weight in a distant band can pull a mark far out, and the centre too.", "The shares of the highest filled and the lowest empty state are means over any states that are degenerate with them. Those within 0.3 eV can differ, since a flatter band nearby can outweigh that state.", "The rest of the states lies in shells that aren't named, such as most elements' outer s, or in no orbital, as between the atoms. Most metals' empty p shells aren't projected on, so their neighbours' counts and shares take in part of that weight.", "The d shells of Nd and Tm are wide enough to take in part of the neighbours' states, so their weight in the filled states can be too high.", "The remaining notes are on the crystal's structure and ground state.", "Nd and Tm are calculated as trivalent, with their 4f electrons held in the core, so those moments and levels are left out. Their PAW files are pslibrary's, regenerated with an added f projector that was set by agreement with VASP.", "Tm's empty 4f level may really lie below the conduction band, and narrow the gap.", "The gap in r²SCAN is typically 20 to 30% too narrow, by our tests."], "structure": {"cell": {"a": 10.956, "b": 3.937, "c": 11.219, "beta": 108.9}, "sites": [["Nd", "2e", 0.0495, 0.25, 0.1957], ["Tm", "2e", 0.1614, 0.25, 0.5871], ["Tm", "2e", 0.4419, 0.25, 0.333], ["Tm", "2e", 0.6798, 0.25, 0.0017], ["S", "2e", 0.1193, 0.25, 0.9637], ["S", "2e", 0.394, 0.25, 0.558], ["S", "2e", 0.4775, 0.25, 0.1118], ["S", "2e", 0.7332, 0.25, 0.7714], ["S", "2e", 0.8019, 0.25, 0.2513], ["S", "2e", 0.9183, 0.25, 0.5925]], "relaxed_in": "r²SCAN", "starting_structure": "a calculated one from the Materials Project"}, "values": {"filled_shells": {"Nd 5d": {"electrons_per_atom": 1.8, "centre_eV": null, "lower_mark_eV": null, "upper_mark_eV": -1.2}, "Tm 5d": {"electrons_per_atom": 1.8, "centre_eV": null, "lower_mark_eV": null, "upper_mark_eV": -1.3}, "S 3p": {"electrons_per_atom": 4.7, "centre_eV": -2.25, "lower_mark_eV": -3.8, "upper_mark_eV": -0.9}}, "shares_within_0.3_eV_of_the_valence_band_top_percent": {"S 3p": 93, "Tm 5d": 3, "Nd 5d": 1, "the rest": 3}, "shares_within_0.3_eV_of_the_conduction_band_bottom_percent": {"Nd 5d": 44, "Tm 5d": 38, "S 3p": 13, "the rest": 6}, "shares_of_the_highest_filled_state_percent": {"S 3p": 97, "Tm 5d": 1, "the rest": 3}, "shares_of_the_lowest_empty_state_percent": {"Nd 5d": 42, "Tm 5d": 39, "S 3p": 13, "the rest": 6}}, "ground_state": {"method": "r²SCAN", "program": "our DFT code", "energy_above_hull_meV_per_atom": 0, "magnetic_order_without_4f_moments": "none"}, "notes_on_the_results": {"notes": ["Part of Nd 5d lies far down, among the s bands, which pull its lower mark down to −11.0 eV, and can pull its centre too, which comes out at −3.35 eV, so neither is given as a value.", "Part of Tm 5d lies far down, among the s bands, which pull its lower mark down to −11.9 eV, and can pull its centre too, which comes out at −3.80 eV, so neither is given as a value."]}, "run_times": {"this_property": ["Our DFT code, r²SCAN single point with density of states (20 atoms, 63 k-points, 504-point k-mesh for the density of states): 56 s on 16 vCPUs (AMD EPYC)."]}}